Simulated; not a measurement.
{"formula": "Zn3SnS2F6", "space_group": "P-3m1", "property": "effective masses", "method": {"name": "r²SCAN without spin–orbit coupling or phonons, as the bare bands' conductivity masses, averaged over each edge's carriers at 300 K", "program": "The DFT code and BoltzTraP2 26.3.1", "known_error": "We have no test on bands as narrow as its holes', whose masses depend strongly on the functional, and whose real carriers often hop as small polarons, while in our tests the electrons' masses of 12 semiconductors were 8% off HSE06's."}, "notes": ["A carrier's mass is the harmonic mean over directions.", "The distance to the next band is the least at one k-point, among the states within 0.1 eV of the edge.", "Coordinates of k are in the reciprocal axes of the conventional cell.", "The remaining notes are on the crystal's structure and ground state.", "The gap of a halide in r²SCAN is typically 25 to 35% too narrow, by our tests."], "caution": "Some of these results are doubtful; see the notes after them.", "values": {"electron_mass_mₑ": 0.5, "electron_masses_by_direction_mₑ": {"in the ab plane": 0.48, "along c": 0.54}, "electron_density_of_states_mass_mₑ": 0.49, "effective_density_of_conduction_states_at_300_K_per_cm3": 8.5e+18, "conduction_bottom_at": "Γ", "distance_to_the_next_conduction_band_eV": 2.46, "hole_mass_mₑ": 8.9, "hole_masses_by_direction_mₑ": {"in the ab plane": 13, "along c": 5.3}, "hole_density_of_states_mass_mₑ": 18, "effective_density_of_valence_states_at_300_K_per_cm3": 1.9e+21, "valence_top_at": "near k = (0.28, 0.19, 0)", "distance_to_the_next_valence_band_eV": 0.0}, "structure": {"cell": {"a": 6.618, "c": 4.778}, "sites": [["Zn", "3e", 0.5, 0, 0], ["Sn", "1b", 0, 0, 0.5], ["S", "2d", "1/3", "2/3", 0.2345], ["F", "6i", 0.1413, 0.8587, 0.741]], "relaxed_in": "r²SCAN", "starting_structure": "a calculated one from the Alexandria database"}, "ground_state": {"method": "r²SCAN", "program": "dft", "energy_above_hull_meV_per_atom": 75, "magnetic_order": "none"}, "notes_on_the_results": {"notes": ["HSE06 puts the valence top at M, so the holes' masses may differ from these."]}, "run_times": {"this_property": ["r²SCAN single point with band energies, 3 runs (12 atoms, 60 k-points): from 6 s (bands at 1 k-point) to 11 s (bands at 53 k-points) on 4 vCPUs (AMD EPYC), summing to 26 s.", "r²SCAN single point with band energies, 3 runs (12 atoms, 60 k-points): from 8 s (bands at 232 k-points) to 11 s (bands at 320 k-points) on 16 vCPUs (AMD EPYC), summing to 30 s.", "BoltzTraP2, band interpolation and Boltzmann transport (12 atoms, 5 bands, 305 irreducible k-points): 8 s on 4 vCPUs (AMD EPYC).", "Together these used 10 vCPU-minutes."]}}